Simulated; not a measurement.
{"formula": "Mg3CoPd12", "space_group": "P4/mmm", "property": "electric field gradients and quadrupole couplings", "method": {"name": "r²SCAN", "program": "our DFT code", "known_error": "These runs use our DFT code's usual PAW data, as the ground state did."}, "notes": ["The gradients are for atoms at rest. Vzz is the tensor's principal value of largest size. A coupling is the size of eQVzz/h, for the isotope's tabulated quadrupole moment Q (Stone, IAEA, INDC(NDS)-0833, 2021). A site's number counts its element's sites in the structure's order.", "The remaining notes are on the crystal's structure and ground state.", "r²SCAN puts the magnetic metals Cr, Fe and Co too low in energy beside many of their compounds, so one that has been made can seem unstable, most of all where that element is among its competing phases.", "r²SCAN can give a metal moments that are too large, or that the real one lacks, and can choose the wrong order."], "caution": "The crystal's structure or ground state is in some doubt; see the notes after the results.", "values": {"sites": {"Mg1": {"Vzz_1e21_V_per_m2": 0.05, "asymmetry": 0.46, "isotope": "25Mg", "quadrupole_coupling_size_MHz": 0.259, "highest_NQR_line_MHz": 0.075}, "Mg2": {"Vzz_1e21_V_per_m2": -0.07, "asymmetry": 0.36, "isotope": "25Mg", "quadrupole_coupling_size_MHz": 0.324, "highest_NQR_line_MHz": 0.095}, "Co": {"Vzz_1e21_V_per_m2": -1.87, "asymmetry": 0.62, "Vzz_axis": "at right angles to c", "isotope": "59Co", "quadrupole_coupling_size_MHz": 19.0, "highest_NQR_line_MHz": 3.91}, "Pd1": {"Vzz_1e21_V_per_m2": -5.01, "asymmetry": 0.11, "isotope": "105Pd", "quadrupole_coupling_size_MHz": 80.0, "highest_NQR_line_MHz": 23.9}, "Pd2": {"Vzz_1e21_V_per_m2": -1.22, "asymmetry": 0.53, "isotope": "105Pd", "quadrupole_coupling_size_MHz": 19.5, "highest_NQR_line_MHz": 5.58}, "Pd3": {"Vzz_1e21_V_per_m2": -4.07, "asymmetry": 0.04, "isotope": "105Pd", "quadrupole_coupling_size_MHz": 64.9, "highest_NQR_line_MHz": 19.5}, "Pd4": {"Vzz_1e21_V_per_m2": -4.17, "asymmetry": 0.35, "isotope": "105Pd", "quadrupole_coupling_size_MHz": 66.6, "highest_NQR_line_MHz": 19.5}, "Pd5": {"Vzz_1e21_V_per_m2": -2.71, "asymmetry": 0.44, "isotope": "105Pd", "quadrupole_coupling_size_MHz": 43.2, "highest_NQR_line_MHz": 12.5}}}, "structure": {"cell": {"a": 3.907, "c": 15.671}, "sites": [["Mg", "1a", 0, 0, 0], ["Mg", "2g", 0, 0, 0.2533], ["Co", "1b", 0, 0, 0.5], ["Pd", "1c", 0.5, 0.5, 0], ["Pd", "1d", 0.5, 0.5, 0.5], ["Pd", "2h", 0.5, 0.5, 0.2535], ["Pd", "4i", 0, 0.5, 0.1268], ["Pd", "4i", 0, 0.5, 0.3802]], "relaxed_in": "r²SCAN", "starting_structure": "a calculated one from the Alexandria database"}, "ground_state": {"method": "r²SCAN", "program": "our DFT code", "energy_above_hull_meV_per_atom": 22, "magnetic_order": "antiferromagnetic"}, "notes_on_the_results": {"notes": ["The gradient at Pd1, Pd2, Pd3, Pd4 and Pd5 is what is left of large parts that cancel. In our repeats of gradients over 0.3 × 10²¹ V/m² that passed our other checks, our DFT code's and VASP's sizes differed by over a quarter at 3 of 36 sites of Pd.", "At Mg1, Mg2, Pd1, Pd2, Pd3, Pd4 and Pd5, a coarser mesh of k-points may change the gradient by up to a quarter, or by 0.04 × 10²¹ V/m² where it is small.", "The gradients are those of the magnetic state, whose order, uneven filling of the orbitals or slight distortion can give a site a gradient or an asymmetry that the structure's symmetry forbids. Where it makes a site's atoms differ, the largest is given. Vzz runs from −2.71 to −2.30 at Pd5. An NQR line leaves out the hyperfine field of that order, which would split it.", "The remaining notes are on the crystal's structure and ground state.", "In its magnetic order, a distortion strains the crystal by up to 0.2%, which is averaged out in the structure that is given."]}, "run_times": {"this_property": ["Our DFT code, r²SCAN single point with electric field gradients (32 atoms, 200 k-points, spin-polarised): 4.3 min on 16 vCPUs (Intel Xeon).", "Our DFT code, r²SCAN single point with electric field gradients on a coarser k-mesh as a check (32 atoms, 112 k-points, spin-polarised): 1.8 min on 16 vCPUs (Intel Xeon).", "Together these used 98 vCPU-minutes."]}}